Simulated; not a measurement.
{"formula": "Ca5Ag2Bi5", "space_group": "C2/m", "property": "Bader charges", "method": {"name": "r²SCAN+rVV10, with Bader's analysis of the density", "program": "our DFT code", "known_error": "In our tests on over 100 crystals, our DFT code's and VASP's mean charges of an element differed by 0.01 e in the median, and by about 0.3 e at most, in perchlorates, where our DFT code's match a calculation with all the electrons."}, "notes": ["Sites are numbered by element in the order of the structure's list, and are given only where an element's atoms differ by 0.05 e or more.", "A Bader charge is not an oxidation state: in a salt it's usually smaller, and in an alloy it also counts how the atoms share the space.", "Our own script averages the atoms' charges, and gives any maximum of the density on a bond between two like atoms of a non-metal or metalloid to those atoms.", "Electrons between the atoms, as in an electride, count as an atom's unless the density has a maximum there.", "The values leave out spin–orbit coupling."], "values": {"mean_charges_e": {"Ca": 1.39, "Ag": -0.48, "Bi": -1.2}, "charges_of_unlike_sites_e": {"Bi1": -0.87, "Bi2": -1.16, "Bi3": -1.4}, "mean_basin_volumes_Å3": {"Ca": 15.8, "Ag": 25.0, "Bi": 44.2}}, "structure": {"cell": {"a": 16.623, "b": 4.64, "c": 11.731, "beta": 129.34}, "sites": [["Ca", "2a", 0, 0, 0], ["Ca", "4i", 0.1058, 0, 0.4071], ["Ca", "4i", 0.1847, 0, 0.8146], ["Ag", "4i", 0.3675, 0, 0.7927], ["Bi", "2d", 0, 0.5, 0.5], ["Bi", "4i", 0.2581, 0, 0.3293], ["Bi", "4i", 0.4285, 0, 0.1256]], "relaxed_in": "r²SCAN+rVV10", "starting_structure": "a calculated one from the Alexandria database"}, "ground_state": {"method": "r²SCAN+rVV10", "program": "our DFT code", "energy_above_hull_meV_per_atom": 53, "magnetic_order": "none"}, "run_times": {"this_property": ["Our DFT code, r²SCAN+rVV10 single point with Bader charges (12 atoms, 300 k-points): 14 s on 16 vCPUs (AMD EPYC)."]}}